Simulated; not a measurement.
{"material": "amorphous Sb₆₀Se₄₀", "nominal_atomic_percent": {"Sb": 60.0, "Se": 40.0}, "how_its_cells_were_made": "A learned potential (a NEP) cooled 6 melts of about 100 atoms (starting temperature 1200 K) at 0.7 to 2.1 K/ps, under 0.3 GPa, and another, PET-MAD, annealed them. VASP, in r²SCAN+rVV10 without spin, then relaxed each glass's atoms and volume at 0 K. The melts were cooled under a load, which was chosen to bring six trial glasses near their measured densities. So fast a quench leaves more disorder than a real glass has, and the composition may really crystallise or unmix.", "cell": "Number 4 of 6. One cell's values scatter about the glass's.", "atoms_in_the_cell": {"Sb": 60, "Se": 40}, "structure": {"method": "A learned potential's quench, last relaxed in r²SCAN+rVV10 by our DFT code.", "cubic_cell_side_angstrom": 14.473, "positions_angstrom": {"Sb": [[5.57, 5.48, 10.13], [3.87, 11.56, 13.78], [12.63, 9.3, 2.7], [2.27, 1.33, 13.99], [12.58, 14.37, 14.35], [1.3, 12.01, 12.58], [1.45, 7.87, 12.64], [9.58, 11.71, 11.53], [8.04, 8.31, 8.17], [8.51, 5.65, 11.69], [11.64, 6.05, 2.9], [8.27, 2.58, 5.18], [0.08, 5.8, 14.31], [13.56, 2.53, 4.68], [8.37, 11.13, 7.68], [4.68, 6.14, 6.06], [5.31, 9.31, 8.55], [9.49, 9.31, 0.18], [3.4, 14.41, 11.75], [6.01, 9.55, 11.36], [1.69, 10.42, 2.22], [8.58, 12.89, 0.15], [6.77, 4.05, 0.61], [0.87, 1.4, 10.22], [10.93, 11.5, 8.94], [8.29, 10.39, 3.7], [0.22, 9.85, 9.3], [5.85, 5.18, 3.09], [4.45, 2.76, 10.42], [9.69, 4.54, 9.13], [10.39, 0.13, 11.05], [0.18, 7.12, 5.44], [2.49, 12.88, 7.99], [7.17, 4.28, 7.87], [4.67, 6.69, 12.73], [3.25, 10.43, 4.75], [3.44, 13.09, 1.79], [12.02, 7.77, 11.02], [14.14, 9.83, 13.85], [6.05, 14.38, 13.0], [7.14, 6.7, 14.07], [14.34, 3.3, 12.62], [4.61, 1.98, 7.57], [8.23, 2.06, 9.42], [13.9, 11.72, 5.94], [6.64, 13.57, 5.75], [8.7, 8.47, 10.99], [10.62, 5.77, 5.64], [4.88, 1.0, 0.96], [3.59, 7.0, 8.63], [4.13, 4.07, 13.91], [7.19, 2.48, 12.14], [9.61, 1.64, 13.4], [10.79, 4.5, 13.35], [0.02, 3.69, 7.26], [10.7, 13.4, 4.35], [8.89, 1.77, 2.3], [3.41, 3.1, 3.43], [12.78, 2.12, 8.97], [5.63, 8.1, 2.76]], "Se": [[10.0, 4.56, 1.48], [0.49, 8.09, 2.48], [12.48, 8.55, 5.21], [7.22, 10.61, 0.04], [3.38, 9.2, 0.53], [13.54, 11.72, 3.26], [0.04, 12.69, 8.71], [5.64, 1.14, 4.6], [2.05, 1.02, 7.7], [7.59, 13.88, 2.38], [5.72, 14.18, 8.19], [1.81, 12.81, 5.38], [10.03, 10.56, 5.61], [6.63, 8.91, 5.1], [11.3, 1.03, 2.81], [8.0, 5.24, 4.57], [2.83, 4.34, 5.74], [9.05, 8.17, 2.54], [12.85, 14.06, 11.78], [2.93, 5.07, 1.56], [12.58, 13.97, 6.08], [12.97, 2.48, 0.2], [10.6, 11.44, 1.24], [7.11, 11.88, 10.58], [1.34, 1.61, 3.57], [2.06, 3.76, 10.18], [2.42, 10.37, 10.59], [12.64, 10.19, 11.75], [0.58, 13.75, 0.39], [12.99, 5.85, 7.21], [12.44, 3.97, 10.84], [3.43, 7.59, 4.18], [12.29, 7.04, 13.85], [13.89, 4.82, 3.41], [0.1, 7.18, 10.46], [11.48, 8.99, 8.57], [5.08, 11.66, 3.21], [10.83, 3.21, 5.87], [1.42, 9.06, 7.0], [9.15, 0.02, 6.26]]}}, "density": {"method": "The volume that VASP's r²SCAN+rVV10 gave after the learned potential's quench.", "known_error": "It was about 4% under the measured density in 32 chalcogenide glasses and films.", "g_per_cm3": 5.73}, "thermal_conductivity": {"method": "Calculated by the harmonic theory of Allen and Feldman, in r²SCAN+rVV10 without spin, by our plane-wave PAW DFT code. That relaxed the cell's atoms again at its volume, to 0.003 eV/Å, and found its force constants by perturbation theory, at 300 eV and Γ. They were interpolated to 4×4×4 wavevectors, with the long-ranged forces of the Born charges. A mode's diffusivity sums its couplings to the others by the heat flux, and we gave that sum's delta function a Gaussian's standard deviation of 0.32 meV, which is four spacings of the lower half of the modes. The modes have Bose–Einstein statistics, and the structure is frozen at every temperature. Anharmonicity, the long free paths of sound waves, any electrons' heat and a film's interfaces are left out.", "known_error": "It usually reads low, and it failed its check on changes. For about 35 chalcogenide glasses and films at room temperature, it gave a median of about 0.75 of the measured value, and 0.6 to 1.15 for eight in ten. Most bulk selenides read about 0.7, as did Ge₂Sb₂Te₅, the best-measured film, while one laboratory's films and two Te-rich glasses mostly read high. It followed the changes among bulk Ge–Ga–Se glasses, but among like tellurides it did worse than assuming none. Other temperatures are unchecked, and many such glasses soften or crystallise below 600 K.", "at_300_k_w_per_m_k": 0.188, "along_x_y_and_z_at_300_k_w_per_m_k": [0.204, 0.182, 0.179], "by_temperature_w_per_m_k": {"100 K": 0.173, "150 K": 0.182, "200 K": 0.186, "250 K": 0.187, "300 K": 0.188, "400 K": 0.189, "500 K": 0.19, "600 K": 0.19}}, "dielectric_response": {"method": "Perturbation theory in r²SCAN+rVV10 by our DFT code, on one shifted k-point, with the ions' part from the harmonic modes at Γ. One soft mode can dominate that part in a cell.", "known_error": "These weren't checked against measurements, and defect levels in a quenched cell's gap can inflate them. In 99 chalcogenide cells the electronic constant was a median 6% above that of a method in VASP, and the static one 9%. In this cell, the program warned that the k-points may be too few for this response.", "electronic_dielectric_constant": 22.9, "static_dielectric_constant": 47.9, "mean_born_charges_e": {"Sb": 1.76, "Se": -2.65}}, "notes_on_the_results": {"remarks": ["2 of the 6 melts showed Bragg peaks at first, and ended amorphous only when cooled again, faster."]}, "run_times": ["r²SCAN+rVV10 relaxation, perturbation theory with a field and Allen–Feldman sums in our DFT code (100 atoms): 1,120 s on 16 vCPUs (AMD EPYC)."]}